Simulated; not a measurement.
{"formula": "Bi2Te3", "space_group": "R3m", "property": "Seebeck coefficient against doping and temperature", "of": {"carriers": "holes"}, "method": {"name": "Boltzmann equation at a constant relaxation time, on r²SCAN's bands with spin–orbit coupling and without rVV10", "program": "The DFT code and BoltzTraP2 26.3.1", "known_error": "In our tests on 18 doped crystals with gaps under 1 eV in r²SCAN, it missed 76 measured coefficients by 24 μV/K in the median, and nine in ten by under 100. Our checks add no k-points between the lines that a note describes, so a value can occasionally be off by several times what they show, above all where many bands cross near an edge, as in a supercell."}, "notes": ["The undoped values hang on the gap, and the coefficient above all on the assumption that electrons and holes have the same relaxation time.", "Each mass is that of one parabolic band with as many holes and the same conductivity or Seebeck coefficient. Those are of the holes alone, and count the undoped crystal's own among them.", "The values without an axis are for grains of all orientations side by side.", "While one sign of carrier conducts, the coefficient depends on how the relaxation time changes with energy, and not on its length. The second set of values has scattering in proportion to the density of states, which in doped crystals missed measurements by more, nearly always falling short, and sometimes had the wrong sign.", "Doping only moves the Fermi level in the static crystal's bands, which is crude at 10²¹ per cm³. Phonon drag and polarons are left out, and whether the crystal can be so doped or so heated isn't calculated.", "The remaining notes are on the crystal's structure and ground state.", "The ground state's two gaps alone don't show whether spin–orbit coupling has inverted the bands.", "Without spin–orbit coupling, the gap in r²SCAN+rVV10 of a compound of Pb, Bi or Po can be far wider than the real one, as it is in PbTe and Bi₂Te₃.", "With spin–orbit coupling a gap in r²SCAN+rVV10 is usually too narrow, unless the bands are inverted, so it needn't be nearer the real one than the gap without."], "caution": "Some of these results are doubtful; see the notes after them.", "values": {"net_doping_per_cm3": [1e+18, 1e+19, 1e+20, 1e+21], "seebeck_coefficient_microvolt_per_K": {"300 K": [319, 352, 167, 76], "600 K": [-66, 76, 256, 128], "900 K": [-46, -16, 205, 163]}, "seebeck_coefficient_with_scattering_by_density_of_states_microvolt_per_K": {"300 K": [-95, 300, 136, 13], "600 K": [-230, -201, 136, 53], "900 K": [-176, -177, -93, 83]}, "seebeck_coefficient_by_axis_microvolt_per_K": {"a": {"300 K": [282, 348, 164, 67], "600 K": [-106, 26, 242, 120], "900 K": [-82, -57, 168, 157]}, "c": {"300 K": [510, 367, 181, 95], "600 K": [324, 383, 302, 144], "900 K": [235, 266, 327, 175]}}, "conductivity_over_relaxation_time_1e18_per_ohm_m_s": {"300 K": [0.062, 0.44, 4.0, 33], "600 K": [1.1, 1.0, 3.7, 32], "900 K": [3.6, 3.5, 4.4, 30]}, "conductivity_over_relaxation_time_by_axis_1e18_per_ohm_m_s": {"a": {"300 K": [0.077, 0.53, 4.8, 34], "600 K": [1.4, 1.3, 4.2, 33], "900 K": [4.8, 4.5, 5.1, 31]}, "c": {"300 K": [0.03, 0.25, 2.4, 31], "600 K": [0.3, 0.43, 2.6, 30], "900 K": [1.2, 1.3, 3.1, 28]}}, "undoped_seebeck_coefficient_microvolt_per_K": {"300 K": -148, "600 K": -80, "900 K": -49}, "undoped_seebeck_coefficient_with_scattering_by_density_of_states_microvolt_per_K": {"300 K": -378, "600 K": -231, "900 K": -176}, "undoped_seebeck_coefficient_by_axis_microvolt_per_K": {"a": {"300 K": -193, "600 K": -118, "900 K": -84}, "c": {"300 K": 347, "600 K": 312, "900 K": 231}}, "undoped_conductivity_over_relaxation_time_1e18_per_ohm_m_s": {"300 K": 0.053, "600 K": 1.1, "900 K": 3.6}, "undoped_conductivity_over_relaxation_time_by_axis_1e18_per_ohm_m_s": {"a": {"300 K": 0.073, "600 K": 1.5, "900 K": 4.8}, "c": {"300 K": 0.013, "600 K": 0.29, "900 K": 1.2}}, "undoped_carriers_of_each_sign_per_cm3": {"300 K": 3.7e+17, "600 K": 8.6e+18, "900 K": 3.2e+19}, "fermi_level_below_the_valence_band_top_eV": {"300 K": [-0.1, -0.04, 0.03, 0.19], "600 K": [-0.15, -0.13, -0.02, 0.16], "900 K": [-0.19, -0.17, -0.09, 0.13]}, "conductivity_mass_in_electron_masses": {"300 K": [0.64, 0.65, 0.7, 0.85], "600 K": [0.76, 0.76, 0.78, 0.88], "900 K": [0.85, 0.85, 0.86, 0.93]}, "seebeck_mass_in_electron_masses": {"300 K": [1.6, 1.6, 1.5, 2.6], "600 K": [1.8, 1.8, 1.9, 2.4], "900 K": [2.1, 2.1, 2.1, 2.3]}, "highest_power_factor_over_relaxation_time_1e10_W_per_m_K2_s": {"300 K": 19, "600 K": 52, "900 K": 80}, "doping_at_that_power_factor_per_cm3": {"300 K": 1e+21, "600 K": 1e+21, "900 K": 1e+21}, "seebeck_coefficient_at_that_power_factor_microvolt_per_K": {"300 K": 76, "600 K": 128, "900 K": 163}, "with_a_coefficient_of_at_least_100_microvolt_per_K": {"highest_power_factor_over_relaxation_time_1e10_W_per_m_K2_s": {"300 K": 11}, "doping_at_that_power_factor_per_cm3": {"300 K": 1e+20}, "seebeck_coefficient_at_that_power_factor_microvolt_per_K": {"300 K": 158}}, "gap_of_these_bands_eV": 0.22}, "structure": {"cell": {"a": 4.371, "c": 32.132}, "sites": [["Bi", "3a", 0, 0, 0], ["Bi", "3a", 0, 0, 0.13], ["Te", "3a", 0, 0, 0.2799], ["Te", "3a", 0, 0, 0.5169], ["Te", "3a", 0, 0, 0.7318]], "relaxed_in": "r²SCAN+rVV10", "starting_structure": "a calculated one from the Alexandria database"}, "ground_state": {"method": "r²SCAN+rVV10", "program": "dft", "energy_above_hull_meV_per_atom": 10, "magnetic_order": "none"}, "notes_on_the_results": {"notes": ["The undoped crystal's own electrons and holes change the coefficient by 10 μV/K or more up to 10¹⁸ per cm³ at 300 K, up to 10²⁰ at 600 K and up to 10²⁰ at 900 K, and the second set's often at heavier doping and lower temperature too. Those values, of which some even have their sign reversed, hang on the gap, and on giving electrons and holes the same relaxation time. r²SCAN usually makes a gap too narrow. HSE06 gives these bands a gap of 0.25 eV.", "The bands have a gap of 0.22 eV, against a gap of 0.60 eV without spin–orbit coupling.", "Within 0.3 eV of their top, the valence bands have maxima at a point near k = (0.05, 0.06, 1.49) (6 valleys, in one spin–orbit branch), at a point near k = (0.02, 0.01, 0.01) (one valley, in one spin–orbit branch, 0.01 eV lower), at Γ (one valley, in one spin–orbit branch, 0.04 eV lower), at a point near k = (0.24, 0.24, 0) (6 valleys, in one spin–orbit branch, 0.12 eV lower) and further off at other points. Here k is in the reciprocal axes of the conventional cell. Valleys with a barrier of under 15 meV between them count as one. Where the coupling parts the spins, a valley that is named for a point may lie beside it. Where two bands cross, the interpolation can make the crossing look like a valley.", "The sums count the calculated bands' states within 1.2 eV of the band edges, with BoltzTraP2's limit on the Fermi function's argument (fd._FD_XMAX) set to 60. For the second set, our script finds the mean squared velocity at each energy in bins of 0.005 meV, on up to eight randomly shifted k-meshes.", "BoltzTraP2 interpolated the bands from 2,022 k-points that symmetry leaves distinct, and misses further points near the edges by about 1 meV. The crystal's lattice planes lie up to 10.7 Å apart, so each k-point near a band edge was put on a line of 16 across the zone, at right angles to those planes. As a check, the sums were repeated with lines of half as many, and with a Fourier series that is smoother from one line to the next, and on a coarser mesh of the interpolated bands, each time with other random shifts. That changes the given tables of Seebeck coefficients and conductivities by 5% or less, with a coefficient's size taken as at least 86 μV/K and at most 500.", "The highest power factor is sought among the dopings of 10¹⁷ to 10²¹ per cm³ that give the coefficient the carriers' own sign, and leave the Fermi level within 0.5 eV of the gap. At 300, 600 and 900 K it is still rising at one of those limits. At 300 K its coefficient is under 100 μV/K in size, so the carriers' own conduction of heat would leave a poor thermoelectric.", "The remaining notes are on the crystal's structure and ground state.", "The crystal lies 10 meV per atom above another structure of this formula, a measured one (COD 9012064) in space group R-3m."]}, "run_times": {"this_property": ["r²SCAN single point, 2 runs (5 atoms): 6 s (64 k-points) and 12 s (338 k-points) on 4 vCPUs (AMD EPYC).", "r²SCAN single point with band energies, 2 runs (5 atoms, 144 k-points): 9 s (bands at 8 k-points) and 17 s (bands at 94 k-points) on 4 vCPUs (AMD EPYC).", "r²SCAN+SOC single point with band energies, 3 runs (5 atoms, 121 k-points): from 13 s (bands at 42 k-points) to 39 s (bands at 243 k-points) on 16 vCPUs (AMD EPYC), summing to 77 s.", "r²SCAN+SOC single point with band energies (5 atoms, 121 k-points, bands at 8 k-points): 16 s on 4 vCPUs (AMD EPYC).", "r²SCAN+SOC single point with band energies, 7 runs (5 atoms, 121 k-points): from 2.7 min to 10 min (both of those: bands at 230 k-points) on 4 vCPUs (Intel Xeon), summing to 39 min.", "BoltzTraP2, band interpolation and Boltzmann transport, 4 runs (5 atoms, 14 bands): from 80 s to 2.8 min (both of those: 2,022 irreducible k-points) on 4 vCPUs, summing to 7.9 min.", "BoltzTraP2, band interpolation and search for valleys (5 atoms, 14 bands, 415 irreducible k-points): 23 s on 4 vCPUs (AMD EPYC).", "Together these used 3.6 vCPU-hours."]}}